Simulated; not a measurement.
{"subject": "Diffusion of one Al adatom on Pt(111)", "series": ["Adatoms on Pt(111), in which the adatom changes", "Al adatoms on metals' close-packed faces, in which the substrate's metal changes"], "substrate": "The cell has Pt₆₄ and one adatom, in 11.10 × 11.10 Å at 60°, and is 22.3 Å high. It was cut from the fcc crystal (a = 3.926 Å in r²SCAN+rVV10), with close-packed rows along x, and its lowest 32 atoms are held. The clean slab was relaxed in each semilocal method, also from one random shake, which found nothing lower by over 0.02 eV. No other reconstruction was tried, whatever the real face does.", "method": {"r²SCAN+rVV10": "Plane-wave PAW in the DFT code, with a cutoff of 570 eV (the middle of a smooth one), 3 × 3 k-points centred on Γ, Gaussian smearing of 0.15 eV extrapolated to zero, and a dipole correction. Sites and saddles were run without spin, unless a test of each found a lower magnetic state. Each site and saddle is converged to 0.03 eV/Å on DFT's own forces, and each saddle's DFT curvature along its path is negative or nearly zero, unless a doubt says otherwise. Forces had an SCF tolerance of 1e-6 eV an atom, which is looser than the default. Each energy had the default, and the program's search for lower electronic states.", "PBEsol": "Converged in the same way at its own lattice constant (-0.2%), with a cutoff of 420 eV. Its points began at r²SCAN+rVV10's, and it had no search of its own for other sites or paths.", "RPBE": "Converged in the same way at its own lattice constant (+1.7%), with a cutoff of 420 eV. Its points began at r²SCAN+rVV10's, and it had no search of its own for other sites or paths.", "search": "The learned potential PET-MAD-S v1.6.0, corrected to this case's 11 r²SCAN+rVV10 points, proposed the structures. From 6 unlike places it found 2 sites and traced 2 paths between sites, and 4 exchanges with one surface atom, of which DFT followed the lowest if it came within about 0.6 eV of the hops. Every energy here is DFT's, but which sites a saddle joins, and the stability of each point in other directions, rest on that corrected potential. An exchange that DFT didn't follow can still end far below the adatom's lowest site.", "left_out": "The energies have no zero-point or thermal part, and no spin–orbit coupling. The cell is neutral, and the surface has no defects but those named."}, "known_errors": ["Against 87 measured barriers on flat faces, mostly of metals, r²SCAN+rVV10's median error is 26% (0.08 eV), more often too high than too low, which misses our mark of 20%. Between cases that share an adatom or a substrate and differ by over 0.1 eV, it has the right order in 169 of 186 pairs, with a mean error of 47% of the mean difference. The measurements have errors too, and those of different laboratories sometimes differ severalfold. On the 67 that all three have, the median errors are 25% in r²SCAN+rVV10, 26% in PBEsol and 19% in RPBE.", "Against 26 measured adsorption energies of metal atoms, nearly all on metals, r²SCAN+rVV10's median error is 26% (0.53 eV; always guessing the measured median gives 15%), and it binds too strongly in 21. That misses our mark of 10%.", "A harder search from other starts, begun on another potential, was made for 24 random cases of this sort. It changed none of 31 barriers by over 0.03 eV, and 2 more had a value in only one of the searches. Rearranged structures are only met by chance, and it met one over 0.1 eV below the usual search's lowest in 1 of those cases. In one its lowest site was 1.6 eV (20%) higher.", "In 15 random cases on flat metals, two more layers with a finer k-mesh and more vacuum changed barriers by a mean of 0.01 eV (2% of their mean size) and at most 0.03 eV, and adsorption energies by a mean of 0.04 eV (1% or less of their mean size) and at most 0.14 eV. In 1 case the larger cell gave no barrier. In one more the two cells' lowest sites were unlike structures, 2.8 eV apart.", "In 11 random cases on flat metals, a wider cell changed barriers by a mean of 0.01 eV (3% of their mean size) and at most 0.07 eV, and adsorption energies by a mean of 0.04 eV (1% of their mean size) and at most 0.11 eV. In one more the two cells' lowest sites were unlike structures, 1.1 eV apart."], "meanings": "An adsorption energy is from the clean slab and the free atom, and is negative where the atom binds. A barrier for hopping is the highest saddle on the lowest route that was found from the adatom's lowest site to a copy of it, less that site's energy. A structure counts as rearranged, and not as a site, if an atom of the slab has left its place, or if the adatom lies over 2 Å below where it would touch the slab from above (by covalent radii).", "doubts": ["Some of these results are doubtful; see the notes after them."], "energies_eV": {"barrier for hopping, in the easiest direction": {"r²SCAN+rVV10": 0.263, "PBEsol": 0.243, "RPBE": 0.229}, "adsorption energy": {"r²SCAN+rVV10": -5.277, "PBEsol": -5.18, "RPBE": -4.425}}, "agreement_between_methods": ["The barrier for hopping spans 0.034 eV among these 3 methods, or 14% of their mean size.", "The adsorption energy spans 0.852 eV among these 3 methods, or 17% of their mean size.", "They agree on the sign of each energy that more than one of them gives."], "rates_per_second": {"about": "At 25, 100, 250 and 400 °C, for crossing one copy of that saddle from the site that its barrier counts from, by transition-state theory with no tunnelling or recrossing. Every method takes r²SCAN+rVV10's prefactors, which treat the adatom alone, on a held slab, as a quantum harmonic oscillator. The prefactors haven't been checked against measurements, and an error of 0.1 eV in a barrier changes a rate 49-fold at 25 °C and 5.6-fold at 400 °C.", "hopping, in the easiest direction": {"prefactor": "5.0e12, 5.0e12, 4.9e12, 4.9e12 (from vibrations of 6.4, 6.4 and 9.8 THz at the site, and 8.3 and 9.7 THz across the saddle)", "r²SCAN+rVV10": "1.8e8, 1.4e9, 1.4e10, 5.3e10", "PBEsol": "3.9e8, 2.6e9, 2.3e10, 7.5e10", "RPBE": "6.7e8, 4.0e9, 3.1e10, 9.5e10", "fastest_over_slowest": "3.8, 2.9, 2.1, 1.8"}}, "routes_in_r²SCAN+rVV10": {"barrier for hopping, in the easiest direction": "Routes of this height span the whole plane. On the corrected potential one of them has 2 moves, of 1.6 and 1.6 Å, and advances by (1.4, -2.4) Å."}, "sites_and_saddles_in_r²SCAN+rVV10": {"lowest site": {"place": "an hcp hollow (above an atom of the second layer)", "nearest_neighbours_A": "3 Pt at 2.39", "height_over_the_clean_slab's_outermost_atom_A": 1.75, "most_displaced_atom_of_the_slab": "Pt, by 0.11 Å", "adatom's_Bader_charge_e": 1.56, "adatom's_Hirshfeld_moment_muB": 0.0, "change_in_the_work_function_eV": -0.56, "atoms_around_the_adatom_A": "Al 0.00 0.00 0.00; Pt -1.46 0.84 -1.69; Pt 0.00 -1.69 -1.69; Pt 1.46 0.84 -1.69; Pt -2.80 -1.61 -1.76; Pt 2.80 -1.61 -1.76; Pt 0.00 3.23 -1.76; Pt 0.00 0.00 -4.00"}, "saddle of the hop": {"energy_over_the_lowest_site_eV": 0.263, "place": "a bridge", "nearest_neighbours_A": "2 Pt at 2.33", "height_over_the_clean_slab's_outermost_atom_A": 1.77, "most_displaced_atom_of_the_slab": "Pt, by 0.16 Å", "adatom's_Bader_charge_e": 1.47, "adatom's_Hirshfeld_moment_muB": 0.0, "change_in_the_work_function_eV": -0.54, "adatom's_rough_share_of_the_motion_along_the_path": 0.87, "atoms_around_the_adatom_A": "Al 0.00 0.00 0.00; Pt -0.78 -1.32 -1.76; Pt 0.75 1.34 -1.76; Pt 2.01 -1.16 -1.64; Pt -2.07 1.19 -1.67; Pt 3.48 1.23 -1.77; Pt 0.67 -3.63 -1.77; Pt -0.73 0.42 -4.02; Pt -3.53 -1.20 -1.78; Pt -0.73 3.65 -1.78"}, "other site 1": {"energy_over_the_lowest_site_eV": 0.047, "place": "an fcc hollow (above no atom of the second layer)", "nearest_neighbours_A": "3 Pt at 2.39", "height_over_the_clean_slab's_outermost_atom_A": 1.82, "most_displaced_atom_of_the_slab": "Pt, by 0.11 Å", "adatom's_Bader_charge_e": 1.54, "adatom's_Hirshfeld_moment_muB": 0.0, "change_in_the_work_function_eV": -0.56, "atoms_around_the_adatom_A": "Al 0.00 0.00 0.00; Pt 1.44 -0.83 -1.72; Pt -1.44 -0.83 -1.72; Pt 0.00 1.66 -1.72; Pt 2.80 1.62 -1.82; Pt 0.00 -3.23 -1.82; Pt -2.80 1.62 -1.82"}}, "clean_surface": {"work_function_eV": {"r²SCAN+rVV10": 5.83, "PBEsol": 5.81, "RPBE": 5.55}, "top_layer's_d_band_centre_from_the_Fermi_level_eV": {"r²SCAN+rVV10": {"Pt": -2.36}}}, "free_atom": {"moment_muB": {"r²SCAN+rVV10": 1.0, "PBEsol": 1.0, "RPBE": 1.0}}, "notes_on_the_results": {"doubts": ["For the lowest site, saddle of the hop, other site 1 and clean slab, the program warned in r²SCAN+rVV10 that it couldn't rule out a lower magnetic state."]}, "run_times": ["r²SCAN+rVV10 relaxation of a bulk metal in the DFT code (1 atoms): 10 s on 8 vCPUs (AMD EPYC).", "r²SCAN+rVV10 relaxation of a clean slab (64 atoms): 1,161 s on 16 vCPUs (AMD EPYC).", "search for sites and paths on the learned potential PET-MAD-S v1.6.0 (65 atoms): 148 s on 8 vCPUs (Intel Xeon).", "r²SCAN+rVV10 single points that steer the search in the DFT code, 2 runs (65 atoms): 295 to 396 s each on 16 vCPUs (AMD EPYC, Intel Xeon).", "search for sites and paths on the learned potential PET-MAD-S v1.6.0, corrected to the DFT points so far, 2 runs (65 atoms): 147 to 192 s each on 8 vCPUs (AMD EPYC).", "r²SCAN+rVV10 points that settle a minimum, and its search for lower states, in the DFT code, 2 runs (65 atoms): 1,506 to 2,107 s each on 16 vCPUs (Intel Xeon, Intel Xeon 6975P-C).", "r²SCAN+rVV10 points that settle a saddle, and its search for lower states, in the DFT code (65 atoms): 1,624 s on 16 vCPUs (Intel Xeon).", "r²SCAN+rVV10 single point of a clean slab, with the search for lower states, in the DFT code (64 atoms): 1,027 s on 16 vCPUs (AMD EPYC).", "r²SCAN+rVV10 states of a free atom in the DFT code (1 atoms): 332 s on 8 vCPUs (AMD EPYC).", "r²SCAN+rVV10 single points for the adatom's vibrations in the DFT code, 2 runs (65 atoms): 548 to 598 s each on 16 vCPUs (AMD EPYC 9755).", "PBEsol relaxation of a bulk metal in the DFT code (1 atoms): 7 s on 8 vCPUs (AMD EPYC).", "PBEsol relaxation of a clean slab, 2 runs (64 atoms): 21 to 217 s each on 16 vCPUs (AMD EPYC).", "PBEsol single point of a clean slab, with the search for lower states, in the DFT code (64 atoms): 193 s on 16 vCPUs (AMD EPYC).", "PBEsol states of a free atom in the DFT code (1 atoms): 65 s on 8 vCPUs (AMD EPYC).", "PBEsol points that settle a minimum, and its search for lower states, in the DFT code, 2 runs (65 atoms): 269 to 1,327 s each on 16 vCPUs (AMD EPYC, Intel Xeon).", "PBEsol points that settle a saddle, and its search for lower states, in the DFT code (65 atoms): 912 s on 16 vCPUs (Intel Xeon).", "RPBE relaxation of a bulk metal in the DFT code (1 atoms): 8 s on 8 vCPUs (AMD EPYC).", "RPBE relaxation of a clean slab, 2 runs (64 atoms): 15 to 217 s each on 16 vCPUs (AMD EPYC).", "RPBE single point of a clean slab, with the search for lower states, in the DFT code (64 atoms): 237 s on 16 vCPUs (AMD EPYC).", "RPBE states of a free atom in the DFT code (1 atoms): 41 s on 8 vCPUs (AMD EPYC).", "RPBE points that settle a minimum, and its search for lower states, in the DFT code, 2 runs (65 atoms): 436 to 747 s each on 16 vCPUs (Intel Xeon).", "RPBE points that settle a saddle, and its search for lower states, in the DFT code (65 atoms): 780 s on 16 vCPUs (Intel Xeon)."]}